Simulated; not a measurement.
{"formula": "IrCuAu", "space_group": "P4/nmm", "property": "Mössbauer parameters", "of": {"nucleus": "193Ir"}, "method": {"name": "r²SCAN", "program": "dft", "known_error": "These runs use's own PAW data, which differ from the ground state's."}, "notes": ["Spin–orbit coupling is left out, which can move the gradients at and beside Ir and Au. In our tests it moved some heavy elements' by next to nothing, and Bi's in Bi₂Se₃ by over half."], "values": {"sites": {"Ir": {"isomer_shift_mm_per_s": 0.08, "quadrupole_splitting_mm_per_s": -0.58, "Vzz_1e21_V_per_m2": -3.74, "asymmetry": 0, "Vzz_axis": "along c"}}}, "structure": {"origin_choice": 2, "cell": {"a": 2.753, "c": 11.478}, "sites": [["Ir", "2c", 0.25, 0.25, 0.0775], ["Cu", "2c", 0.25, 0.25, 0.7651], ["Au", "2c", 0.25, 0.25, 0.3999]], "relaxed_in": "r²SCAN", "starting_structure": "a calculated one from the Alexandria database"}, "ground_state": {"method": "r²SCAN", "program": "dft", "energy_above_hull_meV_per_atom": 63, "magnetic_order": "none"}, "notes_on_the_results": {"notes": ["The parameters are for atoms at rest. Velocities are for the γ ray of 73 keV. The splitting has the sign of eQVzz, for the ground level's tabulated quadrupole moment Q of +751 mb (Stone, IAEA, INDC(NDS)-0833, 2021).", "By Löwdin's projections in the DFT code, Ir's d orbitals hold 7.95 electrons, and dxy + dx²−y² − (dxz + dyz)/2 − dz² is −0.14, with z along the axis of Vzz. These counts move charge from anions to cations, so they compare only between sites with like neighbours, and to about 0.03 electron. A positive imbalance makes Vzz more positive, but uneven p orbitals, which aren't counted, often outweigh it.", "The isomer shift is against Ir metal, from the density at the nucleus by a straight line that is fitted to the measured shifts of 7 sites. So few sites make the known error itself unsure, and five of them are complex ions, which we calculated in salts of our own choice."]}, "run_times": {"this_property": ["r²SCAN single point with electric field gradients (6 atoms, 4,410 k-points): 36 s on 4 vCPUs (Intel Xeon).", "r²SCAN single point with electric field gradients on a coarser k-mesh as a check (6 atoms, 2,048 k-points): 12 s on 4 vCPUs (Intel Xeon).", "r²SCAN single point (6 atoms, 972 k-points): 25 s on 4 vCPUs (AMD EPYC).", "Together these used 4.9 vCPU-minutes."]}}